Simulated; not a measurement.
{"formula": "BaCaPd4Sn2", "space_group": "P-6m2", "property": "relaxed structure and formation energy", "method": {"name": "r²SCAN", "program": "dft", "known_error": "On alloys and other crystals with few anions or none in our tests, it missed measured formation enthalpies by 0.05 eV per atom and volumes by 1.5% on average. Its competing phases and elements may have used any of our builds. Put on one zero, their energies agreed within 0.13 meV per atom in nine of ten, but about one magnetic run in fifty ended in another state."}, "notes": ["A learned potential took the relaxation's first steps, and DFT finished it. No distortion of lower symmetry was looked for, except any that an order of spins or orbitals brings, so the crystal may be unstable against one.", "The values with spin–orbit coupling rest on a further run, with no atom moved. All the others leave it out.", "The hull is built from a list of measured and predicted phases of these elements, in the same method. Most of those were relaxed by a learned potential and then loosely by DFT, which in a few left the potential's cell as it was.", "In our tests the cohesive energies of 22 transition metals missed by 0.4 eV per atom on average, and a compound carries its elements' errors in proportion.", "The states at the Fermi level are averaged over about 0.1 eV.", "A label such as Pd1 counts that element's sites, in the structure's order.", "Our list of phases has no other structure of this formula, so none was compared.", "r²SCAN puts grey tin, the reference for Sn, about 0.1 eV per atom too far below white tin, the metal (against the real difference in Mehl et al., arXiv:2010.07168). So a metal's formation energy can be about 0.1 eV too high for each Sn atom, as our fit to measured intermetallics also finds, with a wide scatter. That changes its energy above the hull only where elemental Sn is a competing phase."], "structure": {"cell": {"a": 4.604, "c": 10.27}, "sites": [["Ba", "1a", 0, 0, 0], ["Ca", "1d", "1/3", "2/3", 0.5], ["Pd", "2g", 0, 0, 0.3243], ["Pd", "2h", "1/3", "2/3", 0.2191], ["Sn", "2i", "2/3", "1/3", 0.2727]], "relaxed_in": "r²SCAN", "before_relaxation": {"source": "a calculated one from the Open Quantum Materials Database", "space_group": "P-6m2", "cell": {"a": 4.629, "c": 10.315}, "sites": [["Ba", "1a", 0, 0, 0], ["Ca", "1d", "1/3", "2/3", 0.5], ["Pd", "2g", 0, 0, 0.3287], ["Pd", "2h", "1/3", "2/3", 0.2182], ["Sn", "2i", "2/3", "1/3", 0.2711]]}}, "values": {"formation_energy_eV_per_atom": -0.727, "energy_above_hull_meV_per_atom": 34, "cohesive_energy_eV_per_atom": 4.11, "band_gap_eV": 0.0, "states_at_fermi_level_per_eV_per_atom": 0.54, "unenhanced_sommerfeld_coefficient_mJ_per_K2_per_mol_of_atoms": 1.27, "density_g_per_cm3": 7.4, "volume_Å3_per_atom": 23.56, "magnetic_order": "none", "formation_energy_with_spin_orbit_eV_per_atom": -0.724, "band_gap_with_spin_orbit_eV": 0.0, "states_at_fermi_level_with_spin_orbit_per_eV_per_atom": 0.53, "dimensions_of_bonding": 3, "is_polar": false, "nearest_neighbours_Å": {"Pd–Sn": 2.71, "Ca–Pd": 2.88, "Ba–Pd": 3.33}, "neighbours": {"Ba": "8 Pd (2 at 3.33 and 6 at 3.48 Å) and 6 Sn at 3.86 Å", "Ca": "8 Pd (2 at 2.88 and 6 at 3.21 Å) and 6 Sn at 3.54 Å", "Pd1": "3 Sn at 2.71 Å, 3 Pd at 2.87 Å, 3 Ca at 3.21 Å and 1 Ba at 3.33 Å", "Pd2": "3 Sn at 2.71 Å, 3 Pd at 2.87 Å, 1 Ca at 2.88 Å and 3 Ba at 3.48 Å", "Sn": "6 Pd at 2.71 Å, 3 Ca at 3.54 Å and 3 Ba at 3.86 Å [distorted icosahedron]"}, "lowest_mixture_of_other_formulas": [{"formula": "BaPd2Sn", "space_group": "Pmmn", "share_of_atoms": 0.5, "formation_energy_eV_per_atom": -0.755, "structure_is_from": "Alexandria"}, {"formula": "CaPd2Sn", "space_group": "Pna2_1", "share_of_atoms": 0.5, "formation_energy_eV_per_atom": -0.767, "structure_is_by_analogy": true}], "energy_above_that_mixture_meV_per_atom": 34}, "notes_on_the_results": {"notes": ["The formation energy is relative to bcc Ba, fcc Ca, fcc Pd (ferromagnetic in r²SCAN, unlike the real metal; the moments lower that metal by about 10 meV per Pd atom) and grey Sn.", "No lower state came from starting with parallel or opposed spins."]}, "run_times": {"relaxation_and_ground_state": ["The learned potential PET-MAD, first guess at the structure, which DFT may not use (8 atoms): 15 s on 4 vCPUs (AMD EPYC).", "r²SCAN single point, 10 runs: from 12 s (8 atoms, 256 k-points, light settings) to 47 s (16 atoms, 128 k-points, spin-polarised, light settings) on 4 vCPUs, summing to 4.0 min.", "r²SCAN single point (16 atoms, 128 k-points, spin-polarised, light settings): 15 s on 16 vCPUs (AMD EPYC).", "r²SCAN relaxation (8 atoms, 256 k-points, 6 steps): 30 s on 4 vCPUs (AMD EPYC).", "r²SCAN single point with band energies (8 atoms, 324 k-points, bands at 114 k-points): 41 s on 4 vCPUs (AMD EPYC).", "r²SCAN single point with density of states (8 atoms, 147 k-points, 1,176-point k-mesh for the density of states): 23 s on 4 vCPUs (AMD EPYC).", "r²SCAN+SOC single point with density of states (8 atoms, 147 k-points, 1,176-point k-mesh for the density of states): 23 s on 16 vCPUs (AMD EPYC).", "Together these used 34 vCPU-minutes."]}}